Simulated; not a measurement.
{"formula": "Y2Pt2Si", "space_group": "C2/c", "property": "plasma frequency and Fermi velocity", "method": {"name": "r²SCAN", "program": "The DFT code and BoltzTraP2 26.3.1", "known_error": "In our tests on 28 metals, its plasma frequencies missed the measured ones by 13% in the median and were mostly too high, most of all in the magnets Fe and FeSn, at 1.7 and 2.6 times the measured."}, "notes": ["BoltzTraP2 interpolated the bands from 2257 irreducible k-points. The sums over the Fermi surface are at 300 K, without spin–orbit coupling. The plasma frequency is Drude's, unscreened. All electrons are taken to have one mean free path λ, which isn't calculated. Correlations that make electrons heavier are left out."], "values": {"plasma_frequency_eV": 2.5, "rms_fermi_velocity_1e5_m_per_s": 2.94, "resistivity_times_mean_free_path_1e-16_ohm_m2": 25.7, "lowest_plasma_frequency_eV": 2.06, "highest_plasma_frequency_eV": 2.8, "resistivity_times_mean_free_path_along_best_axis_1e-16_ohm_m2": 22.0, "resistivity_times_mean_free_path_along_worst_axis_1e-16_ohm_m2": 33.8}, "structure": {"cell": {"a": 9.613, "b": 5.535, "c": 7.733, "beta": 103.78}, "sites": [["Y", "8f", 0.1514, 0.1277, 0.154], ["Pt", "8f", 0.1279, 0.3767, 0.4945], ["Si", "4e", 0, 0.6544, 0.25]], "relaxed_in": "r²SCAN", "starting_structure": "a calculated one from the Alexandria database"}, "ground_state": {"method": "r²SCAN", "program": "dft", "energy_above_hull_meV_per_atom": 102, "magnetic_order": "none"}, "notes_on_the_results": {"notes": ["The plasma frequency is 2.80 eV at 3° from c, 2.59 along b and 2.06 at 3° from the normal to the bc plane, with a root mean square of 2.50. On their own k-mesh, these sums have 0.55 states per eV and atom at the Fermi level.", "The resistivity times λ is 22.0 × 10⁻¹⁶ Ω m² at 6° from the normal to the ab plane, 24.0 along b and 33.8 at 6° from a, with a harmonic mean of 25.7."]}, "run_times": {"this_property": ["r²SCAN single point with band energies, 8 runs (10 atoms, 240 k-points): from 9 s to 50 s (both of those: bands at 320 k-points) on 16 vCPUs, summing to 3.8 min.", "BoltzTraP2, band interpolation and Boltzmann transport, 4 runs (10 atoms): from 3 s (6 bands, 115 irreducible k-points) to 37 s (7 bands, 2,257 irreducible k-points) on 4 vCPUs (AMD EPYC), summing to 49 s.", "Together these used 65 vCPU-minutes."]}}